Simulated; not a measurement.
{"formula": "SiC", "space_group": "P6_3mc", "property": "pair of antisites", "of": {"defect": "C and Si on each other's sites", "charge": 0}, "method": {"name": "r²SCAN supercell, relaxed in a fixed cell", "program": "dft", "known_error": "It wasn't checked against measurement; in seven tests a larger cell changed it by up to 0.34 eV, and may change it by more where the two atoms aren't neighbours or leave their sites."}, "notes": ["Two nearby atoms of unlike elements, from among C and Si, were exchanged in a supercell of 144 atoms that repeats every 9.2 Å, and all atoms were relaxed in the fixed cell.", "Only the neutral defect was calculated, though in a crystal with a gap a charged one may cost less.", "An element's sites are numbered in the order in which the structure lists them.", "The remaining notes are on the crystal's structure and ground state.", "The gap in r²SCAN is typically 20 to 30% too narrow, by our tests."], "caution": "The crystal's structure or ground state is in some doubt; see the notes after the results.", "structure": {"cell": {"a": 3.079, "c": 20.137}, "sites": [["Si", "2a", 0, 0, 0], ["Si", "2b", "1/3", "2/3", 0.1249], ["Si", "2b", "1/3", "2/3", 0.3751], ["Si", "2b", "1/3", "2/3", 0.75], ["C", "2a", 0, 0, 0.0938], ["C", "2b", "1/3", "2/3", 0.2186], ["C", "2b", "1/3", "2/3", 0.4688], ["C", "2b", "1/3", "2/3", 0.844]], "relaxed_in": "r²SCAN", "starting_structure": "a measured one from the Crystallography Open Database"}, "values": {"energy_to_exchange_two_nearby_atoms_eV": 6.01}, "ground_state": {"method": "r²SCAN", "program": "dft", "energy_above_hull_meV_per_atom": 0, "magnetic_order": "none"}, "notes_on_the_results": {"notes": ["The cheapest pair is C4–Si3 (1.88 Å), whose exchange takes 6.01 eV.", "The mean distance to the atoms that were nearest to each site goes from 1.89 to 2.11 Å with Si on C4's site (3 Si and 1 C, which end at 1.85 to 2.20 Å) and from 1.89 to 1.71 Å with C on Si3's site (3 C and 1 Si, which end at 1.66 to 1.85 Å).", "The crystal's gap in r²SCAN is 2.13 eV, and the swap leaves 4.0 electrons in it, about 0.2 eV above the valence band (from 0.1 to 0.7 eV in this cell).", "A learned potential (PET-OMat) gave DFT its first guesses, and found no other low minimum by pushing the atoms around this pair, leaving aside any in which it goes back. Also relaxed: C3–Si1 (1.89 Å), 0.05 eV higher; C1–Si2 (1.88 Å), 0.07 eV higher; C2–Si4 (1.89 Å), 0.07 eV higher; C2–Si2 (1.89 Å), 0.25 eV higher; C1–Si1 (1.89 Å), 0.28 eV higher; C3–Si3 (1.89 Å), 0.31 eV higher; C4–Si4 (1.89 Å), 0.37 eV higher. Further pairs were relaxed only with that potential, which puts C2–Si1 (4.75 Å), C4–Si2 (4.76 Å), C1–Si3 (4.75 Å) and 5 more higher, though it can misrank them. The relaxation kept any symmetry that the pair has, which may be all that stops its atoms from going back.", "The remaining notes are on the crystal's structure and ground state.", "One structure of this formula that might lie lower, SiC (a second form in space group R3m, with 98 atoms in its primitive cell), went uncalculated, so the energy above the hull may be too low."]}, "run_times": {"this_property": ["Choice of a supercell: 2 s on 16 vCPUs (Intel Xeon).", "The learned potential PET-OMat, relaxations of a supercell with an antisite pair (144 atoms, 16 defect positions): 60 s on 16 vCPUs (Intel Xeon).", "r²SCAN relaxation in a fixed cell, 9 runs (144 atoms, 4 k-points): from 17 s to 27 s (both of those: 5 steps) on 16 vCPUs (AMD EPYC), summing to 3.3 min.", "r²SCAN single point, 20 runs (144 atoms): from 20 s (4 k-points, spin-polarised) to 51 s (18 k-points) on 16 vCPUs (AMD EPYC), summing to 10 min.", "r²SCAN single point, 2 runs (16 atoms): 8 s (36 k-points) and 15 s (162 k-points) on 4 vCPUs.", "Together these used 3.9 vCPU-hours.", "Its runs, timed or not, include those on the perfect crystal."]}}